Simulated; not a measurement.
{"material": "amorphous Al₀.₅Ge₀.₅O₁.₅N₀.₁₇ on GaN", "family": "amorphous insulators on GaN and silicon carbide", "design": {"channel": "GaN", "host": "Al", "guest": "Ge", "share": 0.5, "nitrogen": 0.1}, "what": "one cell of amorphous Al₀.₅Ge₀.₅O₁.₅N₀.₁₇", "formula": "Al23Ge23N7O70", "method": "Quenched from the melt with the learned potential PET-MAD, which also gave the vibrations, and relaxed with its cell in r²SCAN (our DFT code). The gap with vibrations is from one snapshot, so its difference from the gap at rest is noisy. A gap is at Γ. It passes over one filled level for every 20 anions, and up to as many empty ones that are spread over fewer than ten atoms. The optical permittivity is from r²SCAN in VASP.", "check_against_measurements": {"summary": "Barriers for holes were compared with 18 photoemission values from three groups, mostly of simple oxides on GaN. A change of insulator within one group's values was 0.63 eV off, against 1.03 eV for predicting no change, but among the metal oxides alone it was hardly better than predicting no change. Barriers for electrons failed the same check (1.6 eV off, no better than no change), and oxynitrides, the interface's own dipole and the other properties are unchecked.", "properties": {"barrier for holes": {"bar": "missed, with an error in a change of 0.63 eV, where 0.5 was allowed and predicting no change gives 1.03", "least_change_taken_as_resolved": "0.65 eV"}}, "failed": {"barrier for electrons": "an error in a change of 1.63 eV, against a bar of 0.50 and 1.60 for predicting no change"}}, "known_limit": "Against 12 measured cases on GaN and SiC, ten of this method's conduction edges were within about 0.8 eV, as often high as low. MgO's was about 3 eV too low, and that of an oxide of Al and Ti 1.5 eV too high. So a change in the barrier for electrons between insulators was no better than predicting none.", "caveats": ["By our own rule, a cell is partly crystallised if its cations' strongest Bragg peak is over half a perfect crystal's. Glassy ones have 0.15 to 0.4 of it, and some lie between.", "The hybrid's gaps of these glasses can miss those of real films by about 2 eV either way. Silica's is 9.9 eV against a measured 8.9 (Afanas'ev and Stesmans, 2000), and MgO's barriers on GaN are 2.3 eV for holes and 0.1 for electrons, against a measured 1.2 and 2.8 (Supardan and colleagues, 2019)."], "quench_ps": 14.4, "partly_crystallised": false, "density_g_cm3": 3.29, "optical_permittivity_zz": 2.735, "gap_ev": {"r2scan": 3.684, "hse06": 4.69, "dielectric_dependent_pbe0": 6.537, "dielectric_dependent_pbe0_with_vibrations": 6.086}, "cations": {"Al": {"anions_around": 4.348, "median_bond_angstrom": 1.791}, "Ge": {"anions_around": 3.87, "median_bond_angstrom": 1.766}}, "largest_force_left_ev_angstrom": 0.022, "structure_from_learned_potential": {"lattice_angstrom": [[12.126, 0.0, 0.0], [0.0, 12.126, 0.0], [0.0, 0.0, 12.126]], "sites_fractional": [["Al", 0.6659, 0.8244, 0.7914], ["O", 0.5866, 0.4672, 0.4542], ["O", 0.3375, 0.5864, 0.1058], ["O", 0.9921, 0.4691, 0.3053], ["Ge", 0.8471, 0.492, 0.2669], ["Al", 0.119, 0.7835, 0.2006], ["O", 0.4558, 0.1923, 0.1319], ["Ge", 0.3954, 0.1822, 0.6017], ["Ge", 0.9119, 0.1994, 0.1085], ["Ge", 0.6998, 0.0183, 0.612], ["Ge", 0.407, 0.8721, 0.8586], ["O", 0.9328, 0.2316, 0.4455], ["O", 0.8995, 0.2989, 0.6685], ["O", 0.1854, 0.7057, 0.6167], ["O", 0.2841, 0.2485, 0.5402], ["Al", 0.3108, 0.0895, 0.8417], ["Ge", 0.6992, 0.5919, 0.0629], ["O", 0.0012, 0.7249, 0.1218], ["Al", 0.3169, 0.1314, 0.171], ["Ge", 0.6584, 0.3506, 0.4089], ["N", 0.0808, 0.1379, 0.6005], ["Ge", 0.5569, 0.8071, 0.4626], ["O", 0.7907, 0.2632, 0.0691], ["O", 0.5998, 0.9159, 0.104], ["O", 0.5609, 0.328, 0.9422], ["O", 0.8891, 0.3776, 0.8934], ["O", 0.6016, 0.0293, 0.2735], ["O", 0.7991, 0.4856, 0.1265], ["O", 0.4456, 0.6195, 0.3526], ["O", 0.5463, 0.9121, 0.8511], ["O", 0.4911, 0.4083, 0.1725], ["O", 0.0129, 0.6116, 0.4941], ["O", 0.3075, 0.381, 0.7623], ["Ge", 0.8445, 0.2234, 0.5548], ["O", 0.4102, 0.7769, 0.1869], ["O", 0.694, 0.361, 0.7587], ["O", 0.5255, 0.4979, 0.7465], ["N", 0.7074, 0.2821, 0.5316], ["O", 0.4431, 0.9138, 0.3917], ["Al", 0.2959, 0.3289, 0.8956], ["Ge", 0.8458, 0.396, 0.7598], ["O", 0.8128, 0.8702, 0.2256], ["O", 0.8723, 0.5335, 0.7221], ["Ge", 0.0579, 0.7334, 0.562], ["Al", 0.8656, 0.7275, 0.1777], ["Al", 0.3337, 0.7276, 0.0714], ["O", 0.3601, 0.0948, 0.7065], ["Al", 0.5257, 0.0471, 0.1446], ["Al", 0.6245, 0.9613, 0.9642], ["Ge", 0.6274, 0.2663, 0.6573], ["O", 0.7075, 0.8947, 0.6756], ["O", 0.6357, 0.9725, 0.4865], ["O", 0.3528, 0.9815, 0.9289], ["O", 0.7741, 0.3908, 0.3343], ["O", 0.7768, 0.727, 0.8195], ["Al", 0.8361, 0.7988, 0.9515], ["O", 0.8781, 0.0842, 0.1906], ["O", 0.5692, 0.5987, 0.1351], ["Ge", 0.4579, 0.3009, 0.2551], ["Al", 0.5976, 0.4373, 0.8622], ["O", 0.1609, 0.6856, 0.8561], ["O", 0.1228, 0.673, 0.296], ["O", 0.3484, 0.6037, 0.7605], ["O", 0.3395, 0.4161, 0.004], ["Al", 0.515, 0.6863, 0.2451], ["Al", 0.2462, 0.7174, 0.7426], ["O", 0.9884, 0.1483, 0.9978], ["Al", 0.4984, 0.2127, 0.9858], ["Al", 0.1075, 0.9275, 0.3686], ["N", 0.7676, 0.7169, 0.0643], ["O", 0.12, 0.065, 0.3909], ["O", 0.407, 0.7443, 0.9418], ["O", 0.5741, 0.0901, 0.0066], ["Ge", 0.0071, 0.616, 0.3519], ["O", 0.4705, 0.1314, 0.4909], ["Ge", 0.1183, 0.5263, 0.8527], ["O", 0.0545, 0.8445, 0.4722], ["Ge", 0.4488, 0.5045, 0.4335], ["Al", 0.0647, 0.184, 0.4336], ["N", 0.0657, 0.0791, 0.6672], ["Ge", 0.1282, 0.1759, 0.9766], ["O", 0.3733, 0.5078, 0.5562], ["O", 0.333, 0.8318, 0.746], ["O", 0.1956, 0.7683, 0.0731], ["Al", 0.3605, 0.8871, 0.2735], ["O", 0.9557, 0.7075, 0.9054], ["Al", 0.0838, 0.3638, 0.257], ["Al", 0.2811, 0.2895, 0.405], ["O", 0.9187, 0.9022, 0.0243], ["Al", 0.0819, 0.697, 0.993], ["N", 0.6124, 0.7801, 0.3149], ["Al", 0.5293, 0.0326, 0.4094], ["O", 0.1989, 0.1427, 0.0998], ["O", 0.03, 0.9044, 0.2386], ["O", 0.4854, 0.2977, 0.648], ["O", 0.7084, 0.4931, 0.9497], ["Ge", 0.2248, 0.4838, 0.0765], ["O", 0.3385, 0.212, 0.2925], ["O", 0.1611, 0.3133, 0.9433], ["Ge", 0.8989, 0.6693, 0.7705], ["O", 0.2198, 0.8686, 0.2902], ["O", 0.577, 0.2604, 0.3278], ["O", 0.7375, 0.9006, 0.9072], ["O", 0.5634, 0.7203, 0.7718], ["Ge", 0.6646, 0.8906, 0.2359], ["O", 0.9594, 0.7492, 0.6691], ["O", 0.8277, 0.0822, 0.5848], ["O", 0.5099, 0.5448, 0.9404], ["Al", 0.4534, 0.4987, 0.0692], ["O", 0.139, 0.2965, 0.3762], ["O", 0.171, 0.1043, 0.8615], ["Al", 0.8026, 0.3898, 0.0069], ["O", 0.6319, 0.125, 0.6923], ["O", 0.9898, 0.2905, 0.1837], ["O", 0.3736, 0.2054, 0.911], ["Ge", 0.3937, 0.4688, 0.6927], ["O", 0.3854, 0.3883, 0.3692], ["Ge", 0.4717, 0.6378, 0.8356], ["Ge", 0.92, 0.9527, 0.1552], ["N", 0.1136, 0.5438, 0.0048], ["O", 0.2032, 0.4122, 0.1967], ["N", 0.8647, 0.6365, 0.2986], ["O", 0.388, 0.0053, 0.1882]]}, "structure_after_r2scan": {"lattice_angstrom": [[12.02, -0.157, 0.162], [-0.157, 12.324, 0.085], [0.162, 0.085, 11.959]], "sites_fractional": [["Al", 0.6686, 0.8096, 0.7821], ["O", 0.5903, 0.4585, 0.4513], ["O", 0.3343, 0.5885, 0.1037], ["O", 0.995, 0.4778, 0.3119], ["Ge", 0.8469, 0.496, 0.2816], ["Al", 0.1176, 0.7959, 0.2002], ["O", 0.4722, 0.1888, 0.12], ["Ge", 0.3741, 0.1671, 0.5788], ["Ge", 0.9012, 0.2053, 0.1206], ["Ge", 0.6939, 0.0081, 0.6089], ["Ge", 0.4068, 0.8702, 0.8624], ["O", 0.9626, 0.2258, 0.4926], ["O", 0.8932, 0.3123, 0.6895], ["O", 0.1894, 0.7287, 0.6092], ["O", 0.2557, 0.2268, 0.515], ["Al", 0.3104, 0.0907, 0.8404], ["Ge", 0.6985, 0.596, 0.0744], ["O", 0.9979, 0.7398, 0.1255], ["Al", 0.3265, 0.1268, 0.1595], ["Ge", 0.6633, 0.3395, 0.4201], ["N", 0.0824, 0.0866, 0.6289], ["Ge", 0.5579, 0.8078, 0.461], ["O", 0.775, 0.26, 0.0872], ["O", 0.6105, 0.9207, 0.0944], ["O", 0.5797, 0.3272, 0.9259], ["O", 0.8824, 0.3775, 0.917], ["O", 0.6065, 0.027, 0.2656], ["O", 0.7885, 0.4873, 0.146], ["O", 0.4466, 0.6126, 0.3562], ["O", 0.5513, 0.8968, 0.845], ["O", 0.4929, 0.4056, 0.1492], ["O", 0.0166, 0.6202, 0.5005], ["O", 0.2991, 0.3632, 0.7558], ["Ge", 0.8465, 0.2275, 0.5787], ["O", 0.4043, 0.7752, 0.1926], ["O", 0.7224, 0.4534, 0.7576], ["O", 0.5119, 0.4792, 0.7365], ["N", 0.7041, 0.2597, 0.5366], ["O", 0.4447, 0.9086, 0.389], ["Al", 0.2931, 0.3265, 0.8964], ["Ge", 0.857, 0.4175, 0.7806], ["O", 0.813, 0.8746, 0.2371], ["O", 0.9434, 0.5433, 0.7691], ["Ge", 0.0585, 0.745, 0.5618], ["Al", 0.8634, 0.7346, 0.189], ["Al", 0.331, 0.7295, 0.0736], ["O", 0.3378, 0.095, 0.6962], ["Al", 0.5376, 0.0491, 0.1322], ["Al", 0.631, 0.9593, 0.9481], ["Ge", 0.6179, 0.2367, 0.6787], ["O", 0.7105, 0.8809, 0.662], ["O", 0.6386, 0.9673, 0.4752], ["O", 0.3654, 0.9893, 0.9235], ["O", 0.7886, 0.3891, 0.3576], ["O", 0.7739, 0.7129, 0.8231], ["Al", 0.8347, 0.8081, 0.9607], ["O", 0.8731, 0.0899, 0.2077], ["O", 0.56, 0.6039, 0.1332], ["Ge", 0.4698, 0.3011, 0.2409], ["Al", 0.6116, 0.4482, 0.8558], ["O", 0.1469, 0.6901, 0.8451], ["O", 0.1245, 0.6833, 0.2934], ["O", 0.3359, 0.6119, 0.7583], ["O", 0.3331, 0.427, 0.9925], ["Al", 0.5084, 0.6868, 0.2457], ["Al", 0.2482, 0.7247, 0.7382], ["O", 0.9831, 0.1465, 0.0149], ["Al", 0.5123, 0.2124, 0.9687], ["Al", 0.1086, 0.9398, 0.3683], ["N", 0.7657, 0.7221, 0.0762], ["O", 0.1294, 0.0707, 0.4019], ["O", 0.4041, 0.7542, 0.9497], ["O", 0.583, 0.0877, 0.9864], ["Ge", 0.0105, 0.6219, 0.3565], ["O", 0.4477, 0.1218, 0.4639], ["Ge", 0.1292, 0.5326, 0.845], ["O", 0.0473, 0.8503, 0.466], ["Ge", 0.4532, 0.4947, 0.4306], ["Al", 0.0978, 0.187, 0.4688], ["N", 0.0586, 0.0182, 0.6843], ["Ge", 0.1247, 0.1706, 0.9853], ["O", 0.3704, 0.4888, 0.553], ["O", 0.3286, 0.8429, 0.7488], ["O", 0.1945, 0.7744, 0.0711], ["Al", 0.3619, 0.8893, 0.2714], ["O", 0.9566, 0.7358, 0.9122], ["Al", 0.0759, 0.3682, 0.26], ["Al", 0.2786, 0.2904, 0.3813], ["O", 0.9031, 0.9195, 0.032], ["Al", 0.0804, 0.7033, 0.9927], ["N", 0.6105, 0.7784, 0.3102], ["Al", 0.5308, 0.0275, 0.4025], ["O", 0.2003, 0.1306, 0.1026], ["O", 0.0322, 0.9183, 0.238], ["O", 0.4626, 0.2857, 0.6108], ["O", 0.7012, 0.495, 0.9727], ["Ge", 0.2185, 0.49, 0.0719], ["O", 0.342, 0.2175, 0.2718], ["O", 0.1603, 0.3059, 0.9551], ["Ge", 0.9089, 0.6817, 0.7814], ["O", 0.219, 0.8792, 0.2875], ["O", 0.5858, 0.2654, 0.3182], ["O", 0.7437, 0.8956, 0.8922], ["O", 0.5644, 0.709, 0.7505], ["Ge", 0.6642, 0.89, 0.2304], ["O", 0.9577, 0.7615, 0.67], ["O", 0.8183, 0.0878, 0.6177], ["O", 0.513, 0.5495, 0.9245], ["Al", 0.4505, 0.5068, 0.0572], ["O", 0.136, 0.298, 0.3699], ["O", 0.1694, 0.1009, 0.8691], ["Al", 0.7866, 0.3884, 0.026], ["O", 0.5884, 0.09, 0.6644], ["O", 0.975, 0.3068, 0.1846], ["O", 0.378, 0.2083, 0.9071], ["Ge", 0.4043, 0.4088, 0.6684], ["O", 0.3919, 0.3833, 0.3586], ["Ge", 0.4706, 0.6148, 0.7988], ["Ge", 0.9175, 0.9646, 0.1639], ["N", 0.1093, 0.5529, 0.0022], ["O", 0.1975, 0.4168, 0.1941], ["N", 0.8667, 0.6391, 0.3077], ["O", 0.3975, 0.0049, 0.1822]]}, "run_times": ["r²SCAN and HSE06 on the channel's crystal in our DFT code (4 atoms): 11 s on 16 vCPUs (Intel Xeon).", "melt, quench and vibrations of the glass with PET-MAD, 6 runs (123 atoms): 3,358 to 3,711 s each on 4 vCPUs (AMD EPYC).", "r²SCAN relaxation of the glass in our DFT code, 6 runs (123 atoms): 245 to 527 s each on 16 vCPUs (AMD EPYC, Intel Xeon).", "levels of the glass in our DFT code, once with HSE06 and twice with dielectric-dependent PBE0, 6 runs (123 atoms): 474 to 824 s each on 16 vCPUs (AMD EPYC, Intel Xeon).", "melt and quench of the insulator on the channel with PET-MAD, 10 runs (304 atoms): 665 to 2,648 s each on 16 vCPUs (AMD EPYC, Intel Xeon).", "r²SCAN relaxation of the stack in our DFT code, 10 runs (394 atoms): 432 to 2,229 s each on 16 vCPUs (AMD EPYC, Intel Xeon)."]}